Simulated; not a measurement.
{"formula": "VCu4Zn5", "space_group": "P4/mmm", "property": "orbital make-up of the electronic states", "method": {"name": "r²SCAN, with Löwdin's projections of the states", "program": "our DFT code", "known_error": "In our tests on 61 crystals, our DFT code and VASP agreed within 0.05 eV on a centre and 1 point on a share nine times in ten, but another choice of orbitals often changes a share by 10 to 60% of itself, and typically moves a centre by 0.1 eV, or by 0.3 for an early metal's d and 0.7 for a metal's p."}, "notes": ["Our DFT code projects the states on free atoms' orbitals, made orthogonal by Löwdin's method, and our own script averages over energy, so counts and shares are approximate.", "A shell's centre is the mean energy of the middle 80% of its filled states, over all its element's atoms, and its marks are the means around their 10% and 90% points. Its count includes its share of the bonds, so a formally empty shell has one too.", "In our tests against measurement (in arXiv:1505.05245 and arXiv:2007.11150), r²SCAN put the d states of Zn and Cd 1.6 to 3.2 eV too high.", "Energies are from the Fermi level, and states are counted down to −12 eV, or −17 for V 3d and Zn 3d. A shell may have gaps between its marks, so its centre is a mean and needn't be a level. Weight in a distant band can pull a mark far out, and the centre too.", "Densities of states are of both spins, and are converged to about 5%, except beside narrow peaks and in dips. Those at the Fermi level are averaged over about 0.1 eV, so beside a steep edge they take in its tail."], "caution": "Some of these results are doubtful; see the notes after them.", "values": {"filled_shells": {"V 3d": {"electrons_per_atom": 4.2, "centre_eV": -1.49, "lower_mark_eV": -3.7, "upper_mark_eV": -0.4}, "Cu 3d": {"electrons_per_atom": 9.8, "centre_eV": -3.36, "lower_mark_eV": -4.5, "upper_mark_eV": -2.5}, "Zn 3d": {"electrons_per_atom": 10.0, "centre_eV": -7.67, "lower_mark_eV": -8.2, "upper_mark_eV": -7.1}}, "states_at_the_fermi_level_per_eV_per_atom": 0.28, "mean_states_per_eV_per_atom_in_ranges_from_the_fermi_level": {"−1.5 to 0 eV": 0.44, "−0.3 to 0 eV": 0.38, "0 to 0.3 eV": 0.25, "0 to 1.5 eV": 0.28}, "shares_at_the_fermi_level_percent": {"V 3d": 25, "Cu 3d": 10, "Zn 3d": 1, "the rest": 64}, "states_at_the_fermi_level_per_eV_per_atom_of_its_element": {"V 3d": 0.7, "Cu 3d": 0.068, "Zn 3d": 0.008}}, "structure": {"cell": {"a": 2.681, "c": 17.712}, "sites": [["V", "1a", 0, 0, 0], ["Cu", "2g", 0, 0, 0.2083], ["Cu", "2g", 0, 0, 0.4023], ["Zn", "1d", 0.5, 0.5, 0.5], ["Zn", "2h", 0.5, 0.5, 0.1106], ["Zn", "2h", 0.5, 0.5, 0.3051]], "relaxed_in": "r²SCAN", "starting_structure": "a calculated one from the Alexandria database"}, "ground_state": {"method": "r²SCAN", "program": "our DFT code", "energy_above_hull_meV_per_atom": 5, "magnetic_order": "antiferromagnetic"}, "notes_on_the_results": {"notes": ["Within 1.5 eV of the Fermi level the density of states, per eV and atom and averaged over about 0.1 eV, is highest (0.61) at −1.30 eV. Within 1.5 eV of the Fermi level it is lowest (0.24) at +0.15 eV.", "The rest of the states lies in shells that aren't named, such as most elements' outer s, or in no orbital, as between the atoms. At the Fermi level it is so large that the named shells are a poor description. Most metals' empty p shells aren't projected on, so their neighbours' counts and shares take in part of that weight.", "The remaining notes are on the crystal's structure and ground state.", "Only some starts reach its moments, and DFT often gives such a metal moments that the real one lacks, so this one's may not be real."]}, "run_times": {"this_property": ["Our DFT code, r²SCAN single point with density of states (20 atoms, 243 k-points, 1,156-point k-mesh for the density of states, spin-polarised): 60 s on 16 vCPUs (AMD EPYC)."]}}